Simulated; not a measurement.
{"formula": "Cs3KAu2As2", "space_group": "Pm", "property": "relaxed structure and formation energy", "method": {"name": "r²SCAN+rVV10", "program": "dft"}, "notes": ["The values with spin–orbit coupling rest on a further run, with no atom moved. All the others leave it out.", "The hull is built from a list of measured and predicted phases of these elements, in the same method. Most of those were relaxed by a learned potential and then loosely by DFT, which in a few left the potential's cell as it was.", "In our tests the cohesive energies of 22 transition metals missed by 0.4 eV per atom on average, and a compound carries its elements' errors in proportion.", "A label such as Cs1 counts that element's sites, in the structure's order.", "The formation energy is relative to bcc Cs, bcc K, fcc Au and grey As.", "Our list of phases has no other structure of this formula, so none was compared."], "caution": "Some of these results are doubtful; see the notes after them.", "values": {"formation_energy_eV_per_atom": -0.604, "energy_above_hull_meV_per_atom": 14, "cohesive_energy_eV_per_atom": 2.73, "band_gap_eV": 1.01, "gap_is_direct": false, "least_direct_gap_eV": 1.12, "density_g_per_cm3": 5.98, "volume_Å3_per_atom": 34.06, "magnetic_order": "none", "formation_energy_with_spin_orbit_eV_per_atom": -0.6, "band_gap_with_spin_orbit_eV": 0.95, "least_direct_gap_with_spin_orbit_eV": 1.06, "dimensions_of_bonding": 3, "is_polar": true, "nearest_neighbours_Å": {"Au–As": 2.5, "K–Au": 3.51, "Cs–As": 3.57, "Cs–K": 3.61, "Cs–Au": 3.66}, "neighbours": {"Cs1": "4 Au (2 at 3.66 and 2 at 3.89 Å), 4 As (1 at 3.68, 1 at 3.73 and 2 at 4.05 Å), 5 Cs at 3.72 to 4.44 Å and 2 K at 4.08 Å", "Cs2": "4 As (1 at 3.57, 1 at 3.58 and 2 at 3.68 Å), 4 Au (2 at 3.67 and 2 at 4.26 Å), 5 Cs at 3.72 to 4.44 Å and 2 K at 4.07 Å", "Cs3": "3 K (1 at 3.61, 1 at 4.04 and 1 at 4.51 Å), 4 Au (2 at 3.67 and 2 at 3.82 Å), 4 As (1 at 3.76, 1 at 3.77 and 2 at 3.97 Å) and 4 Cs (2 at 3.92 and 2 at 4.06 Å) [1 more As at 4.76 Å]", "K": "2 Au at 3.51 Å, 4 As (1 at 3.57, 2 at 3.65 and 1 at 3.68 Å) and 7 Cs at 3.61 to 4.51 Å [2 more Au at 4.48 Å]", "Au": "2 As at 2.50 Å (175° apart), 2 Au at 3.24 and 3.28 Å, 1 K at 3.51 Å and 5 Cs at 3.66 to 3.89 Å", "As1 and As2": "2 Au at 2.50 Å (81 to 82° apart), 6 Cs at 3.57 to 4.05 Å and 2 K at 3.57 to 3.68 Å"}, "lowest_mixture_of_other_formulas": [{"formula": "Cs2AuAs", "space_group": "Cmcm", "share_of_atoms": 0.75, "formation_energy_eV_per_atom": -0.623, "structure_is_by_analogy": true}, {"formula": "K2AuAs", "space_group": "Cmcm", "share_of_atoms": 0.25, "formation_energy_eV_per_atom": -0.603, "structure_is_by_analogy": true}], "energy_above_that_mixture_meV_per_atom": 14}, "structure": {"cell": {"a": 6.416, "b": 6.513, "c": 6.89, "beta": 108.83}, "sites": [["Cs", "1a", 0, 0, 0], ["Cs", "1a", 0.3582, 0, 0.6701], ["Cs", "1b", 0.082, 0.5, 0.3337], ["K", "1b", 0.732, 0.5, 0.6516], ["Au", "2c", 0.5403, 0.2486, 0.1758], ["As", "1a", 0.7748, 0, 0.4285], ["As", "1b", 0.3318, 0.5, 0.9102]], "relaxed_in": "r²SCAN+rVV10", "before_relaxation": {"source": "a calculated one from the Open Quantum Materials Database", "space_group": "Pm", "cell": {"a": 6.697, "b": 6.855, "c": 6.772, "beta": 108.8}, "sites": [["Cs", "1a", 0, 0, 0], ["Cs", "1a", 0.3482, 0, 0.6615], ["Cs", "1b", 0.0424, 0.5, 0.3458], ["K", "1b", 0.6911, 0.5, 0.6757], ["Au", "2c", 0.5246, 0.2503, 0.1815], ["As", "1a", 0.7602, 0, 0.4202], ["As", "1b", 0.3051, 0.5, 0.9275]]}}, "notes_on_the_results": {"notes": ["DFT reaches this structure both by itself and after a learned potential has taken the relaxation's first steps. No distortion of lower symmetry was looked for, except any that an order of spins or orbitals brings, so the crystal may be unstable against one.", "No moments survive from a start with parallel spins.", "The band gap is indirect, from Γ to the zone-boundary point k = (0, 0, 0.5). The least direct gap lies at Γ. Here k is in the reciprocal axes of the conventional cell.", "At its size, the gap in r²SCAN+rVV10 is typically 20 to 40% too narrow, by our tests, and can be under half the real one."], "on_the_method": {"known_error": "On compounds with a large volume per atom in our tests, it missed measured formation enthalpies by 0.06 eV per atom and volumes by 1.7% on average. Its competing phases and elements may have used any of our builds. Put on one zero, their energies agreed within 0.13 meV per atom in nine of ten, but about one magnetic run in fifty ended in another state."}}, "run_times": {"relaxation_and_ground_state": ["The learned potential PET-MAD, first guess at the structure, which DFT may not use (8 atoms): 11 s on 4 vCPUs (AMD EPYC).", "r²SCAN+rVV10 single point, 4 runs (8 atoms): from 12 s (3×3×3 k-mesh) to 28 s (36 k-points, spin-polarised) on 4 vCPUs, summing to 84 s.", "r²SCAN+rVV10 relaxation, 2 runs (8 atoms): 21 s (3×3×3 k-mesh, 5 steps) and 33 s (36 k-points, 7 steps) on 4 vCPUs (Intel Xeon).", "r²SCAN+rVV10 single point with band energies (8 atoms, 36 k-points, bands at 86 k-points): 12 s on 16 vCPUs (Intel Xeon).", "r²SCAN+rVV10 single point with band energies (8 atoms, 36 k-points, bands at 20 k-points): 23 s on 4 vCPUs (Intel Xeon).", "r²SCAN+rVV10+SOC single point with band energies (8 atoms, 3×3×3 k-mesh, bands at 13 k-points): 25 s on 16 vCPUs (Intel Xeon).", "Together these used 21 vCPU-minutes."]}}